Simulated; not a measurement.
{"formula": "BaCuSeF", "space_group": "P4/nmm", "property": "relaxed structure and ground state", "method": {"name": "BEEF-vdW", "program": "VASP 6.6.1", "in_general": "The crystal is relaxed with density functional theory in VASP, a plane-wave PAW code, using BEEF-vdW, a nonlocal van der Waals functional that was trained on molecules, solids and surfaces, with spin. DFT starts from a learned potential's guess (PET-MAD or PET-OMat) where that lies near the starting structure, and from the starting structure too where the guess goes far. A few collinear magnetic orders are tried wherever a moment survives, and the relaxation keeps the starting symmetry unless such an order lowers it. All this is at 0 K, for perfectly ordered crystals, without zero-point energy, spin–orbit coupling or a Hubbard U. VASP gives the energies, forces and stresses, and our own optimiser moves the atoms and the cell, with the stress corrected for the finite cutoff."}, "values": {"volume_Å3_per_atom": 21.48, "density_g_per_cm3": 5.78, "formation_energy_eV_per_atom": -2.109, "band_gap_eV": 1.5, "least_direct_gap_eV": 1.5, "magnetic_order": "none"}, "structure": {"origin_choice": 2, "cell": {"a": 4.306, "c": 9.268}, "sites": [["Ba", "2c", 0.25, 0.25, 0.3289], ["Cu", "2a", 0.75, 0.25, 0], ["Se", "2c", 0.25, 0.25, 0.8455], ["F", "2b", 0.75, 0.25, 0.5]], "relaxed_in": "BEEF-vdW", "starting_structure": "a calculated one from the Materials Project", "before_relaxation": {"space_group": "P4/nmm", "origin_choice": 2, "cell": {"a": 4.264, "c": 9.247}, "sites": [["Ba", "2c", 0.25, 0.25, 0.3276], ["Cu", "2a", 0.75, 0.25, 0], ["Se", "2c", 0.25, 0.25, 0.8488], ["F", "2b", 0.75, 0.25, 0.5]]}}, "notes_on_the_results": {"notes": ["Relaxed BaCuSeF: space group P4/nmm, 8 atoms in the primitive cell, 21.48 Å³ per atom, 5.78 g/cm³", "Neighbours: Ba has 4 F at 2.67 Å and 4 Se at 3.45 Å [BaF₄Se₄ square antiprism]. Cu has 4 Se at 2.59 Å and 4 Cu at 3.04 Å [CuSe₄ tetrahedron]. Se has 4 Cu at 2.59 Å and 4 Ba at 3.45 Å. F has 4 Ba at 2.67 Å. The shortest Ba–Cu distance is 3.73 Å.", "Formation energy: −2.109 eV per atom, from bcc Ba (space group Im-3m), fcc Cu (space group Fm-3m), trigonal Se (space group P3_121) and F₂ molecules.", "Magnetism: no moments survive from a start with parallel spins.", "Band gap (BEEF-vdW): 1.50 eV, direct, at Γ."]}, "run_times": {"this_calculation": ["VASP, BEEF-vdW single point, 2 runs (8 atoms): 42 s (128 k-points) and 51 s (32 k-points, spin-polarised, light settings) on 16 vCPUs (Intel Xeon).", "The learned potential PET-OMat, finite-difference Hessian to precondition DFT's relaxation (8 atoms): 10 s on 4 vCPUs (AMD EPYC).", "VASP, BEEF-vdW relaxation (8 atoms, 32 k-points, 3 steps): 62 s on 16 vCPUs (AMD EPYC).", "VASP, BEEF-vdW single point with band energies (8 atoms, 64 k-points, bands at 61 k-points): 65 s on 16 vCPUs (Intel Xeon).", "Together these used 59 vCPU-minutes."]}}